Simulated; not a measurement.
{"material": "amorphous Nb₀.₉Si₀.₁O₂.₄₅ on GaN", "family": "amorphous insulators on GaN and silicon carbide", "design": {"channel": "GaN", "host": "Nb", "guest": "Si", "share": 0.1, "nitrogen": 0}, "what": "one periodic stack of amorphous Nb₀.₉Si₀.₁O₂.₄₅ and GaN(0001), with two interfaces", "formula": "Ga120Nb28H18N120O85Si3", "method": "Quenched from the melt with the learned potential PET-MAD, and partly relaxed in r²SCAN with the channel's inner planes held. The barriers use this stack's line-up, HSE06 edges for the channel, and dielectric-dependent PBE0 edges for the vibrating glass. The channel is two mirrored halves, whose backs are capped with hydrogen and face each other across a gap.", "check_against_measurements": {"summary": "Barriers for holes were compared with 18 photoemission values from three groups, mostly of simple oxides on GaN. A change of insulator within one group's values was 0.63 eV off, against 1.03 eV for predicting no change, but among the metal oxides alone it was hardly better than predicting no change. Barriers for electrons failed the same check (1.6 eV off, no better than no change), and oxynitrides, the interface's own dipole and the other properties are unchecked.", "properties": {"barrier for holes": {"bar": "missed, with an error in a change of 0.63 eV, where 0.5 was allowed and predicting no change gives 1.03", "least_change_taken_as_resolved": "0.65 eV"}}, "failed": {"barrier for electrons": "an error in a change of 1.63 eV, against a bar of 0.50 and 1.60 for predicting no change"}}, "known_limit": "Against 12 measured cases on GaN and SiC, ten of this method's conduction edges were within about 0.8 eV, as often high as low. MgO's was about 3 eV too low, and that of an oxide of Al and Ti 1.5 eV too high. So a change in the barrier for electrons between insulators was no better than predicting none.", "caveats": ["By our own rule, a cell is partly crystallised if its cations' strongest Bragg peak is over half a perfect crystal's. Glassy ones have 0.15 to 0.4 of it, and some lie between.", "The hybrid's gaps of these glasses can miss those of real films by about 2 eV either way. Silica's is 9.9 eV against a measured 8.9 (Afanas'ev and Stesmans, 2000), and MgO's barriers on GaN are 2.3 eV for holes and 0.1 for electrons, against a measured 1.2 and 2.8 (Supardan and colleagues, 2019)."], "quench_ps": 14.1, "partly_crystallised": false, "strongest_bragg_peak_of_the_cations": 0.267, "barriers_ev": {"electrons": 1.125, "holes": 0.94}, "r2scan_gap_at_one_k_point_ev": 1.729, "largest_force_left_ev_angstrom": 0.92, "structure_from_learned_potential": {"lattice_angstrom": [[9.567, 5.524, 0.0], [-9.567, 5.524, 0.0], [0.0, 0.0, 51.116]], "sites_fractional": [["Ga", 0.9981, 0.5029, 0.549], ["Ga", 0.1642, 0.8342, 0.5478], ["Ga", 0.9931, 0.0031, 0.5422], ["Ga", 0.1489, 0.3304, 0.5505], ["Ga", 0.3388, 0.6631, 0.5522], ["Ga", 0.3316, 0.1749, 0.5493], ["Ga", 0.4987, 0.5124, 0.5543], ["Ga", 0.6586, 0.8387, 0.551], ["Ga", 0.4937, 0.9985, 0.5477], ["Ga", 0.6734, 0.3281, 0.5494], ["Ga", 0.8284, 0.668, 0.5426], ["Ga", 0.8238, 0.1786, 0.5473], ["N", 0.1696, 0.6676, 0.537], ["N", 0.3274, 0.0045, 0.5372], ["N", 0.1609, 0.1692, 0.5366], ["N", 0.3222, 0.4877, 0.5376], ["N", 0.4935, 0.8321, 0.5363], ["N", 0.505, 0.338, 0.5381], ["N", 0.6639, 0.6734, 0.5379], ["N", 0.8293, 0.0085, 0.536], ["N", 0.6535, 0.16, 0.5335], ["N", 0.8315, 0.5032, 0.5364], ["N", 0.9954, 0.836, 0.5353], ["N", 0.9938, 0.3382, 0.5346], ["Ga", 0.1683, 0.6658, 0.4988], ["Ga", 0.3336, 0.0015, 0.4984], ["Ga", 0.1682, 0.1697, 0.4977], ["Ga", 0.3318, 0.4983, 0.4994], ["Ga", 0.4982, 0.8325, 0.4985], ["Ga", 0.5015, 0.3348, 0.4996], ["Ga", 0.6629, 0.6667, 0.4983], ["Ga", 0.8305, 0.0009, 0.4976], ["Ga", 0.6649, 0.1659, 0.4967], ["Ga", 0.8332, 0.4981, 0.4975], ["Ga", 0.001, 0.8337, 0.4964], ["Ga", 0.0003, 0.3341, 0.4975], ["N", 0.0, 0.5, 0.4856], ["N", 0.1667, 0.8333, 0.4856], ["N", 0.0, 0.0, 0.4856], ["N", 0.1667, 0.3333, 0.4856], ["N", 0.3333, 0.6667, 0.4856], ["N", 0.3333, 0.1667, 0.4856], ["N", 0.5, 0.5, 0.4856], ["N", 0.6667, 0.8333, 0.4856], ["N", 0.5, 0.0, 0.4856], ["N", 0.6667, 0.3333, 0.4856], ["N", 0.8333, 0.6667, 0.4856], ["N", 0.8333, 0.1667, 0.4856], ["Ga", 0.0, 0.5, 0.4473], ["Ga", 0.1667, 0.8333, 0.4473], ["Ga", 0.0, 0.0, 0.4473], ["Ga", 0.1667, 0.3333, 0.4473], ["Ga", 0.3333, 0.6667, 0.4473], ["Ga", 0.3333, 0.1667, 0.4473], ["Ga", 0.5, 0.5, 0.4473], ["Ga", 0.6667, 0.8333, 0.4473], ["Ga", 0.5, 0.0, 0.4473], ["Ga", 0.6667, 0.3333, 0.4473], ["Ga", 0.8333, 0.6667, 0.4473], ["Ga", 0.8333, 0.1667, 0.4473], ["N", 0.1667, 0.6667, 0.4348], ["N", 0.3333, 1.0, 0.4348], ["N", 0.1667, 0.1667, 0.4348], ["N", 0.3333, 0.5, 0.4348], ["N", 0.5, 0.8333, 0.4348], ["N", 0.5, 0.3333, 0.4348], ["N", 0.6667, 0.6667, 0.4348], ["N", 0.8333, 1.0, 0.4348], ["N", 0.6667, 0.1667, 0.4348], ["N", 0.8333, 0.5, 0.4348], ["N", 0.0, 0.8333, 0.4348], ["N", 1.0, 0.3333, 0.4348], ["Ga", 0.1667, 0.6667, 0.3965], ["Ga", 0.3333, 1.0, 0.3965], ["Ga", 0.1667, 0.1667, 0.3965], ["Ga", 0.3333, 0.5, 0.3965], ["Ga", 0.5, 0.8333, 0.3965], ["Ga", 0.5, 0.3333, 0.3965], ["Ga", 0.6667, 0.6667, 0.3965], ["Ga", 0.8333, 1.0, 0.3965], ["Ga", 0.6667, 0.1667, 0.3965], ["Ga", 0.8333, 0.5, 0.3965], ["Ga", 0.0, 0.8333, 0.3965], ["Ga", 1.0, 0.3333, 0.3965], ["N", 0.0, 0.5, 0.384], ["N", 0.1667, 0.8333, 0.384], ["N", 0.0, 0.0, 0.384], ["N", 0.1667, 0.3333, 0.384], ["N", 0.3333, 0.6667, 0.384], ["N", 0.3333, 0.1667, 0.384], ["N", 0.5, 0.5, 0.384], ["N", 0.6667, 0.8333, 0.384], ["N", 0.5, 0.0, 0.384], ["N", 0.6667, 0.3333, 0.384], ["N", 0.8333, 0.6667, 0.384], ["N", 0.8333, 0.1667, 0.384], ["Ga", 0.0, 0.5, 0.3457], ["Ga", 0.1667, 0.8333, 0.3457], ["Ga", 0.0, 0.0, 0.3457], ["Ga", 0.1667, 0.3333, 0.3457], ["Ga", 0.3333, 0.6667, 0.3457], ["Ga", 0.3333, 0.1667, 0.3457], ["Ga", 0.5, 0.5, 0.3457], ["Ga", 0.6667, 0.8333, 0.3457], ["Ga", 0.5, 0.0, 0.3457], ["Ga", 0.6667, 0.3333, 0.3457], ["Ga", 0.8333, 0.6667, 0.3457], ["Ga", 0.8333, 0.1667, 0.3457], ["N", 0.1667, 0.6667, 0.3331], ["N", 0.3333, 1.0, 0.3331], ["N", 0.1667, 0.1667, 0.3331], ["N", 0.3333, 0.5, 0.3331], ["N", 0.5, 0.8333, 0.3331], ["N", 0.5, 0.3333, 0.3331], ["N", 0.6667, 0.6667, 0.3331], ["N", 0.8333, 1.0, 0.3331], ["N", 0.6667, 0.1667, 0.3331], ["N", 0.8333, 0.5, 0.3331], ["N", 0.0, 0.8333, 0.3331], ["N", 1.0, 0.3333, 0.3331], ["H", 0.3333, 1.0, 0.3132], ["H", 0.1667, 0.1667, 0.3132], ["H", 0.3333, 0.5, 0.3132], ["H", 0.5, 0.8333, 0.3132], ["H", 0.6667, 0.6667, 0.3132], ["H", 0.6667, 0.1667, 0.3132], ["H", 0.8333, 0.5, 0.3132], ["H", 0.0, 0.8333, 0.3132], ["H", 1.0, 0.3333, 0.3132], ["Ga", 0.9814, 0.4874, 0.0003], ["Ga", 0.1749, 0.8364, 0.9969], ["Ga", 0.0008, 0.007, 0.0055], ["Ga", 0.1655, 0.3387, 0.9993], ["Ga", 0.3314, 0.6679, 0.9989], ["Ga", 0.3377, 0.1686, 0.0001], ["Ga", 0.505, 0.5048, 0.0006], ["Ga", 0.6662, 0.8343, 0.002], ["Ga", 0.514, 0.0035, 0.0001], ["Ga", 0.6888, 0.343, 0.0006], ["Ga", 0.8352, 0.6739, 0.0021], ["Ga", 0.8341, 0.1902, 0.9938], ["N", 0.1583, 0.6622, 0.0102], ["N", 0.3408, 0.0008, 0.0111], ["N", 0.1708, 0.1732, 0.0126], ["N", 0.3353, 0.5027, 0.0115], ["N", 0.4979, 0.8311, 0.0132], ["N", 0.5085, 0.336, 0.0106], ["N", 0.6684, 0.6707, 0.0143], ["N", 0.8334, 0.0074, 0.0114], ["N", 0.6693, 0.1697, 0.0136], ["N", 0.8361, 0.515, 0.0156], ["N", 0.0095, 0.8419, 0.0112], ["N", 0.0014, 0.3334, 0.0133], ["Ga", 0.1647, 0.6653, 0.0495], ["Ga", 0.3348, 0.9996, 0.0499], ["Ga", 0.1684, 0.1694, 0.0512], ["Ga", 0.3333, 0.5007, 0.0502], ["Ga", 0.4992, 0.8329, 0.051], ["Ga", 0.5023, 0.3339, 0.05], ["Ga", 0.6668, 0.667, 0.0516], ["Ga", 0.8319, 0.0024, 0.0503], ["Ga", 0.668, 0.167, 0.0508], ["Ga", 0.8337, 0.5011, 0.0522], ["Ga", 0.0018, 0.8332, 0.0508], ["Ga", 0.9989, 0.332, 0.0504], ["N", 0.0, 0.5, 0.0633], ["N", 0.1667, 0.8333, 0.0633], ["N", 0.0, 0.0, 0.0633], ["N", 0.1667, 0.3333, 0.0633], ["N", 0.3333, 0.6667, 0.0633], ["N", 0.3333, 0.1667, 0.0633], ["N", 0.5, 0.5, 0.0633], ["N", 0.6667, 0.8333, 0.0633], ["N", 0.5, 0.0, 0.0633], ["N", 0.6667, 0.3333, 0.0633], ["N", 0.8333, 0.6667, 0.0633], ["N", 0.8333, 0.1667, 0.0633], ["Ga", 0.0, 0.5, 0.1016], ["Ga", 0.1667, 0.8333, 0.1016], ["Ga", 0.0, 0.0, 0.1016], ["Ga", 0.1667, 0.3333, 0.1016], ["Ga", 0.3333, 0.6667, 0.1016], ["Ga", 0.3333, 0.1667, 0.1016], ["Ga", 0.5, 0.5, 0.1016], ["Ga", 0.6667, 0.8333, 0.1016], ["Ga", 0.5, 0.0, 0.1016], ["Ga", 0.6667, 0.3333, 0.1016], ["Ga", 0.8333, 0.6667, 0.1016], ["Ga", 0.8333, 0.1667, 0.1016], ["N", 0.1667, 0.6667, 0.1141], ["N", 0.3333, 1.0, 0.1141], ["N", 0.1667, 0.1667, 0.1141], ["N", 0.3333, 0.5, 0.1141], ["N", 0.5, 0.8333, 0.1141], ["N", 0.5, 0.3333, 0.1141], ["N", 0.6667, 0.6667, 0.1141], ["N", 0.8333, 1.0, 0.1141], ["N", 0.6667, 0.1667, 0.1141], ["N", 0.8333, 0.5, 0.1141], ["N", 0.0, 0.8333, 0.1141], ["N", 1.0, 0.3333, 0.1141], ["Ga", 0.1667, 0.6667, 0.1524], ["Ga", 0.3333, 1.0, 0.1524], ["Ga", 0.1667, 0.1667, 0.1524], ["Ga", 0.3333, 0.5, 0.1524], ["Ga", 0.5, 0.8333, 0.1524], ["Ga", 0.5, 0.3333, 0.1524], ["Ga", 0.6667, 0.6667, 0.1524], ["Ga", 0.8333, 1.0, 0.1524], ["Ga", 0.6667, 0.1667, 0.1524], ["Ga", 0.8333, 0.5, 0.1524], ["Ga", 0.0, 0.8333, 0.1524], ["Ga", 1.0, 0.3333, 0.1524], ["N", 0.0, 0.5, 0.165], ["N", 0.1667, 0.8333, 0.165], ["N", 0.0, 0.0, 0.165], ["N", 0.1667, 0.3333, 0.165], ["N", 0.3333, 0.6667, 0.165], ["N", 0.3333, 0.1667, 0.165], ["N", 0.5, 0.5, 0.165], ["N", 0.6667, 0.8333, 0.165], ["N", 0.5, 0.0, 0.165], ["N", 0.6667, 0.3333, 0.165], ["N", 0.8333, 0.6667, 0.165], ["N", 0.8333, 0.1667, 0.165], ["Ga", 0.0, 0.5, 0.2032], ["Ga", 0.1667, 0.8333, 0.2032], ["Ga", 0.0, 0.0, 0.2032], ["Ga", 0.1667, 0.3333, 0.2032], ["Ga", 0.3333, 0.6667, 0.2032], ["Ga", 0.3333, 0.1667, 0.2032], ["Ga", 0.5, 0.5, 0.2032], ["Ga", 0.6667, 0.8333, 0.2032], ["Ga", 0.5, 0.0, 0.2032], ["Ga", 0.6667, 0.3333, 0.2032], ["Ga", 0.8333, 0.6667, 0.2032], ["Ga", 0.8333, 0.1667, 0.2032], ["N", 0.1667, 0.6667, 0.2158], ["N", 0.3333, 1.0, 0.2158], ["N", 0.1667, 0.1667, 0.2158], ["N", 0.3333, 0.5, 0.2158], ["N", 0.5, 0.8333, 0.2158], ["N", 0.5, 0.3333, 0.2158], ["N", 0.6667, 0.6667, 0.2158], ["N", 0.8333, 1.0, 0.2158], ["N", 0.6667, 0.1667, 0.2158], ["N", 0.8333, 0.5, 0.2158], ["N", 0.0, 0.8333, 0.2158], ["N", 1.0, 0.3333, 0.2158], ["H", 0.3333, 1.0, 0.2357], ["H", 0.1667, 0.1667, 0.2357], ["H", 0.3333, 0.5, 0.2357], ["H", 0.5, 0.8333, 0.2357], ["H", 0.6667, 0.6667, 0.2357], ["H", 0.6667, 0.1667, 0.2357], ["H", 0.8333, 0.5, 0.2357], ["H", 0.0, 0.8333, 0.2357], ["H", 1.0, 0.3333, 0.2357], ["O", 0.2833, 0.638, 0.6434], ["O", 0.1882, 0.3701, 0.8806], ["Nb", 0.3876, 0.6503, 0.6158], ["O", 0.5333, 0.5339, 0.9654], ["Si", 0.026, 0.2699, 0.9429], ["O", 0.1402, 0.2078, 0.7207], ["O", 0.2115, 0.5986, 0.8565], ["Nb", 0.0827, 0.594, 0.6593], ["O", 0.4607, 0.6417, 0.5772], ["O", 0.0301, 0.0816, 0.8775], ["O", 0.7862, 0.5754, 0.9191], ["O", 0.7089, 0.9234, 0.5827], ["O", 0.7574, 0.8251, 0.9228], ["O", 0.3027, 0.2083, 0.584], ["Nb", 0.4269, 0.0666, 0.8942], ["O", 0.0331, 0.4286, 0.634], ["O", 0.2015, 0.2706, 0.6634], ["O", 0.7937, 0.2879, 0.5741], ["O", 0.1311, 0.3264, 0.767], ["Nb", 0.1094, 0.8459, 0.7768], ["Nb", 0.6342, 0.9955, 0.608], ["O", 0.208, 0.1819, 0.8373], ["O", 0.5081, 0.9941, 0.8773], ["O", 0.4133, 0.7691, 0.7185], ["Nb", 0.94, 0.9911, 0.9092], ["O", 0.5455, 0.5385, 0.9151], ["Nb", 0.1395, 0.5089, 0.8921], ["O", 0.6777, 0.8152, 0.9659], ["O", 0.1937, 0.72, 0.6865], ["Nb", 0.7654, 0.506, 0.6984], ["O", 0.4693, 0.2629, 0.6339], ["O", 0.425, 0.3765, 0.8688], ["O", 0.2379, 0.8863, 0.9086], ["O", 0.3999, 0.0812, 0.8093], ["Nb", 0.9329, 0.3309, 0.6055], ["O", 0.8332, 0.3601, 0.9772], ["Nb", 0.5744, 0.4366, 0.89], ["O", 0.9064, 0.9621, 0.733], ["O", 0.8134, 0.3827, 0.7133], ["Nb", 0.2379, 0.6157, 0.7114], ["O", 0.0683, 0.3176, 0.584], ["O", 0.2975, 0.4876, 0.7067], ["O", 0.4024, 0.8272, 0.8133], ["Nb", 0.2322, 0.7037, 0.8259], ["O", 0.0641, 0.1652, 0.9273], ["Nb", 0.6831, 0.6515, 0.9445], ["O", 0.9279, 0.1908, 0.6905], ["O", 0.6406, 0.7635, 0.7322], ["Si", 0.1194, 0.6886, 0.5979], ["O", 0.2892, 0.1481, 0.9654], ["O", 0.6253, 0.3989, 0.6757], ["O", 0.3694, 0.4701, 0.6209], ["Nb", 0.2274, 0.0311, 0.9369], ["O", 0.6791, 0.1891, 0.6788], ["O", 0.0905, 0.9284, 0.8076], ["O", 0.5626, 0.4542, 0.5857], ["O", 0.8972, 0.0839, 0.7807], ["O", 0.3399, 0.7199, 0.9644], ["O", 0.318, 0.0881, 0.8659], ["Nb", 0.419, 0.3423, 0.6081], ["O", 0.9993, 0.5596, 0.885], ["O", 0.52, 0.8691, 0.9245], ["Nb", 0.2497, 0.029, 0.8304], ["O", 0.8234, 0.1413, 0.6155], ["O", 0.0302, 0.3799, 0.9204], ["O", 0.8083, 0.0574, 0.9122], ["O", 0.5185, 0.0111, 0.5833], ["O", 0.2946, 0.9105, 0.7673], ["Nb", 0.2217, 0.2211, 0.8733], ["O", 0.5689, 0.2694, 0.8979], ["Nb", 0.1007, 0.4657, 0.7763], ["O", 0.0016, 0.5346, 0.5857], ["O", 0.2234, 0.5458, 0.8028], ["O", 0.2779, 0.1592, 0.9082], ["O", 0.4276, 0.041, 0.9338], ["O", 0.1188, 0.8135, 0.5822], ["O", 0.5276, 0.8734, 0.7632], ["O", 0.14, 0.5724, 0.7438], ["Nb", 0.0383, 0.1183, 0.7518], ["O", 0.6596, 0.0606, 0.8057], ["Nb", 0.7943, 0.1747, 0.7804], ["O", 0.2688, 0.6899, 0.5913], ["Nb", 0.63, 0.2537, 0.6488], ["O", 0.1421, 0.3607, 0.9646], ["O", 0.2095, 0.8616, 0.9605], ["Nb", 0.487, 0.9899, 0.7852], ["O", 0.6511, 0.002, 0.7179], ["O", 0.704, 0.5508, 0.73], ["O", 0.0913, 0.6984, 0.6282], ["O", 0.9116, 0.5603, 0.6706], ["Nb", 0.8911, 0.6465, 0.8898], ["Nb", 0.786, 0.1895, 0.7087], ["O", 0.7704, 0.3522, 0.6263], ["O", 0.9166, 0.362, 0.7915], ["Nb", 0.6891, 0.961, 0.9418], ["Si", 0.5634, 0.8545, 0.7332], ["O", 0.0987, 0.6889, 0.7964], ["O", 0.5621, 0.076, 0.6338], ["O", 0.954, 0.7603, 0.7539], ["O", 0.5492, 0.815, 0.6251], ["O", 0.8539, 0.727, 0.6972], ["O", 0.0311, 0.9302, 0.9355], ["O", 0.7342, 0.552, 0.8677], ["O", 0.1367, 0.0408, 0.7632], ["O", 0.8226, 0.6646, 0.9662], ["Nb", 0.3329, 0.8205, 0.9358], ["Nb", 0.8105, 0.7564, 0.7298], ["O", 0.1992, 0.8416, 0.8417], ["O", 0.8798, 0.1535, 0.9592], ["O", 0.8666, 0.2182, 0.7434], ["O", 0.2604, 0.654, 0.9127], ["O", 0.6104, 0.0199, 0.9684], ["Nb", 0.1399, 0.3108, 0.6909], ["O", 0.6106, 0.1437, 0.7647], ["O", 0.0899, 0.4636, 0.6857], ["O", 0.9497, 0.8307, 0.8878]]}, "structure_after_r2scan": {"lattice_angstrom": [[9.567, 5.524, 0.0], [-9.567, 5.524, 0.0], [0.0, 0.0, 51.116]], "sites_fractional": [["Ga", 0.9992, 0.5008, 0.5498], ["Ga", 0.1667, 0.8315, 0.549], ["Ga", 0.9921, 0.003, 0.5435], ["Ga", 0.1514, 0.3295, 0.5495], ["Ga", 0.3394, 0.6588, 0.5528], ["Ga", 0.3326, 0.1722, 0.5489], ["Ga", 0.4944, 0.5047, 0.5503], ["Ga", 0.6645, 0.8357, 0.5497], ["Ga", 0.4991, 0.9981, 0.5485], ["Ga", 0.669, 0.3385, 0.5534], ["Ga", 0.8292, 0.6666, 0.5434], ["Ga", 0.8233, 0.1823, 0.5474], ["N", 0.1694, 0.6659, 0.537], ["N", 0.3307, 0.0018, 0.5377], ["N", 0.162, 0.1667, 0.5368], ["N", 0.3197, 0.4891, 0.5361], ["N", 0.4956, 0.8284, 0.5369], ["N", 0.499, 0.3383, 0.5368], ["N", 0.665, 0.6696, 0.5363], ["N", 0.8296, 0.0106, 0.536], ["N", 0.6527, 0.1684, 0.535], ["N", 0.8322, 0.5016, 0.5374], ["N", 0.9974, 0.8361, 0.5367], ["N", 0.9948, 0.3377, 0.5346], ["Ga", 0.1681, 0.6654, 0.4991], ["Ga", 0.334, 0.0008, 0.4988], ["Ga", 0.1681, 0.1693, 0.4979], ["Ga", 0.331, 0.499, 0.4986], ["Ga", 0.4979, 0.8316, 0.4988], ["Ga", 0.5011, 0.3346, 0.499], ["Ga", 0.6642, 0.6665, 0.4977], ["Ga", 0.8311, 0.0017, 0.4976], ["Ga", 0.6642, 0.1673, 0.4978], ["Ga", 0.8328, 0.4971, 0.4982], ["Ga", 0.0013, 0.8337, 0.4971], ["Ga", 0.0002, 0.3343, 0.4975], ["N", 0.0, 0.5, 0.4856], ["N", 0.1667, 0.8333, 0.4856], ["N", 0.0, 0.0, 0.4856], ["N", 0.1667, 0.3333, 0.4856], ["N", 0.3333, 0.6667, 0.4856], ["N", 0.3333, 0.1667, 0.4856], ["N", 0.5, 0.5, 0.4856], ["N", 0.6667, 0.8333, 0.4856], ["N", 0.5, 0.0, 0.4856], ["N", 0.6667, 0.3333, 0.4856], ["N", 0.8333, 0.6667, 0.4856], ["N", 0.8333, 0.1667, 0.4856], ["Ga", 0.0, 0.5, 0.4473], ["Ga", 0.1667, 0.8333, 0.4473], ["Ga", 0.0, 0.0, 0.4473], ["Ga", 0.1667, 0.3333, 0.4473], ["Ga", 0.3333, 0.6667, 0.4473], ["Ga", 0.3333, 0.1667, 0.4473], ["Ga", 0.5, 0.5, 0.4473], ["Ga", 0.6667, 0.8333, 0.4473], ["Ga", 0.5, 0.0, 0.4473], ["Ga", 0.6667, 0.3333, 0.4473], ["Ga", 0.8333, 0.6667, 0.4473], ["Ga", 0.8333, 0.1667, 0.4473], ["N", 0.1667, 0.6667, 0.4348], ["N", 0.3333, 1.0, 0.4348], ["N", 0.1667, 0.1667, 0.4348], ["N", 0.3333, 0.5, 0.4348], ["N", 0.5, 0.8333, 0.4348], ["N", 0.5, 0.3333, 0.4348], ["N", 0.6667, 0.6667, 0.4348], ["N", 0.8333, 1.0, 0.4348], ["N", 0.6667, 0.1667, 0.4348], ["N", 0.8333, 0.5, 0.4348], ["N", 0.0, 0.8333, 0.4348], ["N", 1.0, 0.3333, 0.4348], ["Ga", 0.1667, 0.6667, 0.3965], ["Ga", 0.3333, 1.0, 0.3965], ["Ga", 0.1667, 0.1667, 0.3965], ["Ga", 0.3333, 0.5, 0.3965], ["Ga", 0.5, 0.8333, 0.3965], ["Ga", 0.5, 0.3333, 0.3965], ["Ga", 0.6667, 0.6667, 0.3965], ["Ga", 0.8333, 1.0, 0.3965], ["Ga", 0.6667, 0.1667, 0.3965], ["Ga", 0.8333, 0.5, 0.3965], ["Ga", 0.0, 0.8333, 0.3965], ["Ga", 1.0, 0.3333, 0.3965], ["N", 0.0, 0.5, 0.384], ["N", 0.1667, 0.8333, 0.384], ["N", 0.0, 0.0, 0.384], ["N", 0.1667, 0.3333, 0.384], ["N", 0.3333, 0.6667, 0.384], ["N", 0.3333, 0.1667, 0.384], ["N", 0.5, 0.5, 0.384], ["N", 0.6667, 0.8333, 0.384], ["N", 0.5, 0.0, 0.384], ["N", 0.6667, 0.3333, 0.384], ["N", 0.8333, 0.6667, 0.384], ["N", 0.8333, 0.1667, 0.384], ["Ga", 0.0, 0.5, 0.3457], ["Ga", 0.1667, 0.8333, 0.3457], ["Ga", 0.0, 0.0, 0.3457], ["Ga", 0.1667, 0.3333, 0.3457], ["Ga", 0.3333, 0.6667, 0.3457], ["Ga", 0.3333, 0.1667, 0.3457], ["Ga", 0.5, 0.5, 0.3457], ["Ga", 0.6667, 0.8333, 0.3457], ["Ga", 0.5, 0.0, 0.3457], ["Ga", 0.6667, 0.3333, 0.3457], ["Ga", 0.8333, 0.6667, 0.3457], ["Ga", 0.8333, 0.1667, 0.3457], ["N", 0.1667, 0.6667, 0.3331], ["N", 0.3333, 1.0, 0.3331], ["N", 0.1667, 0.1667, 0.3331], ["N", 0.3333, 0.5, 0.3331], ["N", 0.5, 0.8333, 0.3331], ["N", 0.5, 0.3333, 0.3331], ["N", 0.6667, 0.6667, 0.3331], ["N", 0.8333, 1.0, 0.3331], ["N", 0.6667, 0.1667, 0.3331], ["N", 0.8333, 0.5, 0.3331], ["N", 0.0, 0.8333, 0.3331], ["N", 1.0, 0.3333, 0.3331], ["H", 0.3333, 1.0, 0.3132], ["H", 0.1667, 0.1667, 0.3132], ["H", 0.3333, 0.5, 0.3132], ["H", 0.5, 0.8333, 0.3132], ["H", 0.6667, 0.6667, 0.3132], ["H", 0.6667, 0.1667, 0.3132], ["H", 0.8333, 0.5, 0.3132], ["H", 0.0, 0.8333, 0.3132], ["H", 1.0, 0.3333, 0.3132], ["Ga", 0.9797, 0.4827, 0.0001], ["Ga", 0.1754, 0.8333, 0.9966], ["Ga", 0.0021, 0.006, 0.0056], ["Ga", 0.1674, 0.3347, 0.9999], ["Ga", 0.3319, 0.6656, 0.0], ["Ga", 0.3359, 0.1632, 1.0], ["Ga", 0.5052, 0.5038, 0.0003], ["Ga", 0.6691, 0.8332, 0.0018], ["Ga", 0.5189, 0.0025, 0.0003], ["Ga", 0.6876, 0.3402, 0.0004], ["Ga", 0.8354, 0.6705, 0.002], ["Ga", 0.828, 0.1831, 0.9921], ["N", 0.158, 0.6594, 0.0103], ["N", 0.3423, 0.9971, 0.0109], ["N", 0.1727, 0.1701, 0.0132], ["N", 0.3362, 0.5009, 0.012], ["N", 0.5005, 0.8294, 0.0132], ["N", 0.5068, 0.3333, 0.01], ["N", 0.6692, 0.6683, 0.0143], ["N", 0.8346, 0.0052, 0.0118], ["N", 0.6691, 0.1697, 0.0142], ["N", 0.8357, 0.511, 0.0155], ["N", 0.0097, 0.8394, 0.0109], ["N", 0.0011, 0.3291, 0.0124], ["Ga", 0.1642, 0.6648, 0.0495], ["Ga", 0.3352, 0.9991, 0.0498], ["Ga", 0.1685, 0.169, 0.0514], ["Ga", 0.3334, 0.5003, 0.0503], ["Ga", 0.4998, 0.8329, 0.051], ["Ga", 0.5022, 0.3335, 0.0497], ["Ga", 0.6668, 0.6668, 0.0515], ["Ga", 0.832, 0.0025, 0.0502], ["Ga", 0.668, 0.1671, 0.051], ["Ga", 0.8336, 0.5007, 0.0521], ["Ga", 0.0017, 0.8329, 0.0506], ["Ga", 0.9986, 0.3313, 0.0499], ["N", 0.0, 0.5, 0.0633], ["N", 0.1667, 0.8333, 0.0633], ["N", 0.0, 0.0, 0.0633], ["N", 0.1667, 0.3333, 0.0633], ["N", 0.3333, 0.6667, 0.0633], ["N", 0.3333, 0.1667, 0.0633], ["N", 0.5, 0.5, 0.0633], ["N", 0.6667, 0.8333, 0.0633], ["N", 0.5, 0.0, 0.0633], ["N", 0.6667, 0.3333, 0.0633], ["N", 0.8333, 0.6667, 0.0633], ["N", 0.8333, 0.1667, 0.0633], ["Ga", 0.0, 0.5, 0.1016], ["Ga", 0.1667, 0.8333, 0.1016], ["Ga", 0.0, 0.0, 0.1016], ["Ga", 0.1667, 0.3333, 0.1016], ["Ga", 0.3333, 0.6667, 0.1016], ["Ga", 0.3333, 0.1667, 0.1016], ["Ga", 0.5, 0.5, 0.1016], ["Ga", 0.6667, 0.8333, 0.1016], ["Ga", 0.5, 0.0, 0.1016], ["Ga", 0.6667, 0.3333, 0.1016], ["Ga", 0.8333, 0.6667, 0.1016], ["Ga", 0.8333, 0.1667, 0.1016], ["N", 0.1667, 0.6667, 0.1141], ["N", 0.3333, 1.0, 0.1141], ["N", 0.1667, 0.1667, 0.1141], ["N", 0.3333, 0.5, 0.1141], ["N", 0.5, 0.8333, 0.1141], ["N", 0.5, 0.3333, 0.1141], ["N", 0.6667, 0.6667, 0.1141], ["N", 0.8333, 1.0, 0.1141], ["N", 0.6667, 0.1667, 0.1141], ["N", 0.8333, 0.5, 0.1141], ["N", 0.0, 0.8333, 0.1141], ["N", 1.0, 0.3333, 0.1141], ["Ga", 0.1667, 0.6667, 0.1524], ["Ga", 0.3333, 1.0, 0.1524], ["Ga", 0.1667, 0.1667, 0.1524], ["Ga", 0.3333, 0.5, 0.1524], ["Ga", 0.5, 0.8333, 0.1524], ["Ga", 0.5, 0.3333, 0.1524], ["Ga", 0.6667, 0.6667, 0.1524], ["Ga", 0.8333, 1.0, 0.1524], ["Ga", 0.6667, 0.1667, 0.1524], ["Ga", 0.8333, 0.5, 0.1524], ["Ga", 0.0, 0.8333, 0.1524], ["Ga", 1.0, 0.3333, 0.1524], ["N", 0.0, 0.5, 0.165], ["N", 0.1667, 0.8333, 0.165], ["N", 0.0, 0.0, 0.165], ["N", 0.1667, 0.3333, 0.165], ["N", 0.3333, 0.6667, 0.165], ["N", 0.3333, 0.1667, 0.165], ["N", 0.5, 0.5, 0.165], ["N", 0.6667, 0.8333, 0.165], ["N", 0.5, 0.0, 0.165], ["N", 0.6667, 0.3333, 0.165], ["N", 0.8333, 0.6667, 0.165], ["N", 0.8333, 0.1667, 0.165], ["Ga", 0.0, 0.5, 0.2032], ["Ga", 0.1667, 0.8333, 0.2032], ["Ga", 0.0, 0.0, 0.2032], ["Ga", 0.1667, 0.3333, 0.2032], ["Ga", 0.3333, 0.6667, 0.2032], ["Ga", 0.3333, 0.1667, 0.2032], ["Ga", 0.5, 0.5, 0.2032], ["Ga", 0.6667, 0.8333, 0.2032], ["Ga", 0.5, 0.0, 0.2032], ["Ga", 0.6667, 0.3333, 0.2032], ["Ga", 0.8333, 0.6667, 0.2032], ["Ga", 0.8333, 0.1667, 0.2032], ["N", 0.1667, 0.6667, 0.2158], ["N", 0.3333, 1.0, 0.2158], ["N", 0.1667, 0.1667, 0.2158], ["N", 0.3333, 0.5, 0.2158], ["N", 0.5, 0.8333, 0.2158], ["N", 0.5, 0.3333, 0.2158], ["N", 0.6667, 0.6667, 0.2158], ["N", 0.8333, 1.0, 0.2158], ["N", 0.6667, 0.1667, 0.2158], ["N", 0.8333, 0.5, 0.2158], ["N", 0.0, 0.8333, 0.2158], ["N", 1.0, 0.3333, 0.2158], ["H", 0.3333, 1.0, 0.2357], ["H", 0.1667, 0.1667, 0.2357], ["H", 0.3333, 0.5, 0.2357], ["H", 0.5, 0.8333, 0.2357], ["H", 0.6667, 0.6667, 0.2357], ["H", 0.6667, 0.1667, 0.2357], ["H", 0.8333, 0.5, 0.2357], ["H", 0.0, 0.8333, 0.2357], ["H", 1.0, 0.3333, 0.2357], ["O", 0.2999, 0.598, 0.642], ["O", 0.2247, 0.3636, 0.8799], ["Nb", 0.4117, 0.6242, 0.6148], ["O", 0.5337, 0.5371, 0.9651], ["Si", 0.0481, 0.245, 0.9429], ["O", 0.1546, 0.166, 0.7191], ["O", 0.2333, 0.5814, 0.8573], ["Nb", 0.1097, 0.57, 0.6594], ["O", 0.4649, 0.6071, 0.5769], ["O", 0.0567, 0.0802, 0.8785], ["O", 0.8078, 0.5753, 0.919], ["O", 0.7223, 0.8886, 0.5828], ["O", 0.7571, 0.8121, 0.922], ["O", 0.3272, 0.2033, 0.5845], ["Nb", 0.4438, 0.057, 0.8962], ["O", 0.0473, 0.4065, 0.6338], ["O", 0.2247, 0.2376, 0.6619], ["O", 0.8059, 0.2854, 0.5759], ["O", 0.1664, 0.2911, 0.7672], ["Nb", 0.1406, 0.8235, 0.7777], ["Nb", 0.6545, 0.9725, 0.6073], ["O", 0.2361, 0.1647, 0.8366], ["O", 0.5254, 0.9788, 0.8815], ["O", 0.4408, 0.7246, 0.7191], ["Nb", 0.9446, 0.9668, 0.9064], ["O", 0.5605, 0.5162, 0.9154], ["Nb", 0.1641, 0.4963, 0.8931], ["O", 0.6947, 0.8154, 0.9661], ["O", 0.2263, 0.6889, 0.6866], ["Nb", 0.7937, 0.4647, 0.7002], ["O", 0.4921, 0.2325, 0.6333], ["O", 0.4592, 0.3592, 0.8687], ["O", 0.247, 0.8745, 0.9085], ["O", 0.4334, 0.0583, 0.8088], ["Nb", 0.9444, 0.3148, 0.6052], ["O", 0.8313, 0.3541, 0.9768], ["Nb", 0.6063, 0.4236, 0.8907], ["O", 0.9261, 0.9162, 0.7347], ["O", 0.843, 0.3392, 0.7134], ["Nb", 0.2641, 0.5761, 0.711], ["O", 0.0824, 0.31, 0.5834], ["O", 0.32, 0.4444, 0.7066], ["O", 0.4331, 0.8032, 0.8131], ["Nb", 0.2609, 0.6842, 0.8263], ["O", 0.0769, 0.1221, 0.9311], ["Nb", 0.6871, 0.6426, 0.9441], ["O", 0.9476, 0.1543, 0.6881], ["O", 0.661, 0.7129, 0.7347], ["Si", 0.1425, 0.6784, 0.5986], ["O", 0.2732, 0.1221, 0.966], ["O", 0.6476, 0.3596, 0.6785], ["O", 0.4316, 0.4636, 0.6217], ["Nb", 0.221, 0.019, 0.9358], ["O", 0.6844, 0.1412, 0.6814], ["O", 0.1244, 0.9124, 0.808], ["O", 0.6083, 0.4221, 0.5832], ["O", 0.9282, 0.0505, 0.7814], ["O", 0.3454, 0.7148, 0.9654], ["O", 0.3441, 0.0746, 0.8661], ["Nb", 0.4632, 0.3277, 0.6072], ["O", 0.0272, 0.5523, 0.8881], ["O", 0.5319, 0.8736, 0.9282], ["Nb", 0.2846, 0.0148, 0.8301], ["O", 0.842, 0.1198, 0.6132], ["O", 0.0593, 0.3529, 0.9195], ["O", 0.8288, 0.0495, 0.9117], ["O", 0.5442, 0.9985, 0.5832], ["O", 0.3243, 0.8801, 0.7673], ["Nb", 0.2511, 0.2126, 0.8724], ["O", 0.5928, 0.2564, 0.9009], ["Nb", 0.1342, 0.4286, 0.7759], ["O", 0.0175, 0.5271, 0.5867], ["O", 0.2486, 0.5215, 0.8027], ["O", 0.2989, 0.1521, 0.9078], ["O", 0.4243, 0.03, 0.9362], ["O", 0.1422, 0.8068, 0.584], ["O", 0.555, 0.838, 0.7637], ["O", 0.1668, 0.5342, 0.7433], ["Nb", 0.0603, 0.0817, 0.7508], ["O", 0.69, 0.0333, 0.8053], ["Nb", 0.8238, 0.1388, 0.7798], ["O", 0.2888, 0.6748, 0.5906], ["Nb", 0.6405, 0.2124, 0.6513], ["O", 0.1624, 0.3384, 0.9645], ["O", 0.2034, 0.8462, 0.9599], ["Nb", 0.5138, 0.959, 0.7847], ["O", 0.6829, 0.9529, 0.718], ["O", 0.7395, 0.5069, 0.7331], ["O", 0.1228, 0.6846, 0.6295], ["O", 0.9385, 0.5291, 0.6722], ["Nb", 0.9187, 0.6438, 0.8906], ["Nb", 0.8074, 0.1429, 0.7084], ["O", 0.7841, 0.3171, 0.6301], ["O", 0.9482, 0.3267, 0.7901], ["Nb", 0.7086, 0.9605, 0.9421], ["Si", 0.5893, 0.8097, 0.7343], ["O", 0.1256, 0.6724, 0.7992], ["O", 0.5802, 0.0378, 0.6351], ["O", 0.983, 0.7269, 0.7559], ["O", 0.565, 0.7894, 0.6246], ["O", 0.8751, 0.6853, 0.6992], ["O", 0.0277, 0.8839, 0.929], ["O", 0.7687, 0.5282, 0.8684], ["O", 0.1649, 0.0098, 0.7621], ["O", 0.8211, 0.649, 0.9662], ["Nb", 0.3359, 0.8122, 0.9368], ["Nb", 0.8336, 0.7115, 0.7322], ["O", 0.2429, 0.8322, 0.8421], ["O", 0.8957, 0.1466, 0.9585], ["O", 0.9001, 0.1743, 0.7423], ["O", 0.2793, 0.6426, 0.9139], ["O", 0.6418, 0.0283, 0.9709], ["Nb", 0.1606, 0.2742, 0.6895], ["O", 0.6415, 0.1071, 0.7631], ["O", 0.1178, 0.4319, 0.6847], ["O", 0.9374, 0.8136, 0.8821]]}, "definitions": "The barrier for holes is the channel's valence edge less the insulator's, and that for electrons is the insulator's conduction edge less the channel's. By our own rule, the glass's valence edge passes over one filled level for every 20 anions, which in oxides usually puts it 0.2 to 0.7 eV under the highest, and with nitrogen can put it further. Its conduction edge passes over up to as many empty levels that are spread over fewer than ten atoms.", "run_times": ["r²SCAN and HSE06 on the channel's crystal (4 atoms): 11 s on 16 vCPUs (Intel Xeon).", "melt, quench and vibrations of the glass with PET-MAD, 6 runs (100 atoms): 766 to 1,734 s each on 4 vCPUs (AMD EPYC, Intel Xeon).", "r²SCAN relaxation of the glass in the DFT code, 6 runs (100 atoms): 225 to 1,044 s each on 16 vCPUs (AMD EPYC, Intel Xeon).", "levels of the glass in the DFT code, once with HSE06 and twice with dielectric-dependent PBE0, 6 runs (100 atoms): 267 to 774 s each on 16 vCPUs (AMD EPYC, Intel Xeon).", "melt and quench of the insulator on the channel with PET-MAD, 10 runs (284 atoms): 726 to 4,429 s each on 16 vCPUs (AMD EPYC, Intel Xeon).", "r²SCAN relaxation of the stack in the DFT code, 10 runs (374 atoms): 495 to 721 s each on 16 vCPUs (AMD EPYC)."]}